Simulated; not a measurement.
{"formula": "Cs2TaI4Cl2", "space_group": "C2/m", "property": "refractive index and optical absorption", "method": {"name": "r²SCAN+rVV10 by independent particles, moved to HSE06's gap, without excitons, local fields, phonons or spin–orbit coupling", "program": "dft", "known_error": "We have no test on magnets, and in our tests on 54 other crystals with direct gaps over 1.2 eV, it missed the refractive index measured below the gap by 3% on average."}, "notes": ["Spin–orbit coupling, which is left out, may change the gap and this spectrum.", "The onsets share the error of HSE06's gap. In our one test on a magnet of a 4d or 5d metal HSE06's gap was about 2 eV wider than the measured one, and in 44 magnetic insulators of 3d metals it missed by 0.7 eV on average.", "The remaining notes are on the crystal's structure and ground state.", "Without a U, the gap in r²SCAN+rVV10 of a compound with moments on an open d shell can be several times too narrow.", "The magnetic orders were compared without spin–orbit coupling, which is strong on Ta, and can change which is lowest.", "r²SCAN+rVV10 can choose the wrong magnetic order, or give one to a crystal that really has none."], "caution": "Some of these results are doubtful; see the notes after them.", "structure": {"cell": {"a": 13.215, "b": 8.156, "c": 6.534, "beta": 98.72}, "sites": [["Cs", "4i", 0.3497, 0, 0.2184], ["Ta", "2a", 0, 0, 0], ["I", "8j", 0.1032, 0.2439, 0.2614], ["Cl", "4i", 0.1345, 0, 0.8021]], "relaxed_in": "r²SCAN+rVV10", "starting_structure": "a calculated one from the Alexandria database"}, "values": {"refractive_index_at_long_wavelengths": 2.02, "electronic_permittivity": 4.08, "refractive_index_at_589_nm": 2.1, "refractive_index_at_589_nm_by_polarisation": {"at 35° from c": 2.0, "at 44° from a": 2.1, "at 4° from b": 2.19}, "birefringence_at_long_wavelengths": 0.075, "birefringence_at_589_nm": 0.191, "abbe_number": null, "onset_of_direct_absorption_at_1_per_μm_eV": 1.7, "onset_above_band_gap_eV": 0.12, "onset_of_direct_absorption_at_10_per_μm_eV": 2.53, "direct_absorption_at_589_nm_per_μm": 0.065, "efficiency_of_an_ideal_solar_cell_0.5_μm_thick_by_direct_absorption_percent": 11.9}, "ground_state": {"method": "r²SCAN+rVV10", "program": "dft", "energy_above_hull_meV_per_atom": 13, "magnetic_order": "antiferromagnetic"}, "notes_on_the_results": {"notes": ["Every transition is moved up by 0.83 eV, which makes the least direct gap 1.57 eV, as in HSE06. That is also its band gap.", "The transition across r²SCAN+rVV10's least direct gap is forbidden or nearly so: its Kane energy 2|p|²/m is under 0.01 eV. The first transition at that point whose mean Kane energy is 1 eV or more lies 2.68 eV higher.", "Some polarisation reaches 1 per μm at 1.66 eV, and each has done so by 2.57 eV. But they don't all reach it at once until 3.21 eV.", "Up to 9 eV, the mean ε₂, smoothed by 0.1 eV, has 6 peaks, of which the lowest in energy and the most prominent are 0.32 at 1.8 eV, 3.3 at 4.1 eV, 3.9 at 6.4 eV and 5.1 at 8.0 eV.", "Light of 589 nm lies above the direct gap, so the index there is the real part of a complex one, which we haven't tested and which can change fast with the wavelength. The mean index rises by 0.0904 from 656 to 486 nm, for an Abbe number of 12.2, which doesn't count, since the crystal absorbs at or near those wavelengths.", "Sunlight (AM1.5G) offers 26.5 mA/cm² above the band gap of 1.57 eV, of which a film 500 nm thick on a mirror, with no reflection at its front, absorbs 10.4. With only the radiative loss of a perfect absorber with that gap, a film's efficiency would be 11.9%. That is as uncertain as the absorption near the edge.", "The shift exceeds the gap that it corrects, so the strength of the absorption near the edge is uncertain. Where that absorption is strong, the index is uncertain too, even at long wavelengths. In a magnet one shift for all transitions is crude, and those within an ion's own shell, which colour many such crystals, are missing. If p, d or f levels of I form a band edge, spin–orbit coupling mixes them, which can brighten a weak or forbidden transition, though not one that parity forbids, and can shrink the spread between polarisations."]}, "run_times": {"this_property": ["HSE06 single point with band energies (18 atoms, 12 k-points, bands at 6 k-points, spin-polarised): 67 s on 32 vCPUs (Intel Xeon).", "r²SCAN+rVV10 single point with independent-particle optics (18 atoms, 72 k-points, 240 bands, k·p interpolation between the k-points, spin-polarised): 4.3 min on 16 vCPUs (Intel Xeon).", "r²SCAN+rVV10 single point with independent-particle optics (18 atoms, 72 k-points, 1 k-point for the optics, 42 empty bands, spin-polarised): 72 s on 16 vCPUs (AMD EPYC).", "Together these used 2.1 vCPU-hours."]}}